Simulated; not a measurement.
{"formula": "Rb2InGaF6", "space_group": "R-3", "property": "orbital make-up of the electronic states", "method": {"name": "r²SCAN, with Löwdin's projections of the states", "program": "our DFT code", "known_error": "In our tests on 61 crystals, our DFT code and VASP agreed within 0.05 eV on a centre and 1 point on a share nine times in ten, but another choice of orbitals often changes a share by 10 to 60% of itself, and typically moves a centre by 0.1 eV, or by 0.3 for an early metal's d and 0.7 for a metal's p."}, "notes": ["Our DFT code projects the states on free atoms' orbitals, made orthogonal by Löwdin's method, and our own script averages over energy, so counts and shares are approximate.", "A shell's centre is the mean energy of the middle 80% of its filled states, over all its element's atoms, and its marks are the means around their 10% and 90% points. Its count includes its share of the bonds, so a formally empty shell has one too.", "What a shell has below the lowest energy that is counted, as in the 2s bands of N, O and F, is left out, so its count can be short.", "Energies are from the valence-band top, and states are counted down to −12 eV, or −17 for Rb 4p, In 5s and Ga 4s. A shell may have gaps between its marks, so its centre is a mean and needn't be a level. Weight in a distant band can pull a mark far out, and the centre too.", "The shares of the highest filled and the lowest empty state are means over any states that are degenerate with them. Those within 0.3 eV can differ, since a flatter band nearby can outweigh that state.", "The rest of the states lies in shells that aren't named, such as most elements' outer s, or in no orbital, as between the atoms. Most metals' empty p shells aren't projected on, so their neighbours' counts and shares take in part of that weight.", "These states are calculated without spin–orbit coupling, which would split In 5p and Rb 4p.", "The remaining notes are on the crystal's structure and ground state.", "The gap of a halide in r²SCAN is typically 25 to 35% too narrow, by our tests."], "structure": {"cell": {"a": 6.402, "c": 15.028}, "sites": [["Rb", "6c", 0, 0, 0.2531], ["In", "3a", 0, 0, 0], ["Ga", "3b", 0, 0, 0.5], ["F", "18f", 0.0602, 0.4748, 0.2398]], "relaxed_in": "r²SCAN", "starting_structure": "a calculated one from the Alexandria database"}, "values": {"filled_shells": {"Rb 4p": {"electrons_per_atom": 6.0, "centre_eV": -9.88, "lower_mark_eV": -10.0, "upper_mark_eV": -9.8}, "In 5s": {"electrons_per_atom": 1.8, "centre_eV": -1.3, "lower_mark_eV": -5.7, "upper_mark_eV": -0.1}, "In 5p": {"electrons_per_atom": 0.5, "centre_eV": -4.89, "lower_mark_eV": -9.1, "upper_mark_eV": -3.7}, "Ga 4s": {"electrons_per_atom": 0.4, "centre_eV": -7.36, "lower_mark_eV": -7.6, "upper_mark_eV": -6.5}, "Ga 4p": {"electrons_per_atom": 0.6, "centre_eV": -5.36, "lower_mark_eV": -6.8, "upper_mark_eV": -3.1}, "F 2p": {"electrons_per_atom": 5.6, "centre_eV": -3.99, "lower_mark_eV": -5.9, "upper_mark_eV": -3.2}}, "shares_within_0.3_eV_of_the_valence_band_top_percent": {"In 5s": 66, "F 2p": 27, "Ga 4p": 2, "the rest": 5}, "shares_within_0.3_eV_of_the_conduction_band_bottom_percent": {"In 5p": 60, "Ga 4s": 9, "F 2p": 6, "In 5s": 1, "the rest": 24}, "shares_of_the_highest_filled_state_percent": {"In 5s": 67, "F 2p": 29, "Ga 4s": 1, "the rest": 3}, "shares_of_the_lowest_empty_state_percent": {"In 5p": 62, "Ga 4s": 9, "F 2p": 5, "the rest": 24}}, "ground_state": {"method": "r²SCAN", "program": "our DFT code", "energy_above_hull_meV_per_atom": 54, "magnetic_order": "none"}, "notes_on_the_results": {"notes": ["The highest energy at which Rb 4p holds most of the states is −9.78 eV, and the next band begins 2.05 eV above that."]}, "run_times": {"this_property": ["Our DFT code, r²SCAN single point with density of states (10 atoms, 5×5×5 k-mesh, 11×11×11 k-mesh for the density of states): 24 s on 16 vCPUs (Intel Xeon)."]}}